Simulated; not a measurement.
{"formula": "SrYScTe4", "space_group": "P2/m", "property": "band gap under pressure", "method": {"name": "r²SCAN+rVV10, from cells of slightly less and more volume with the shape and atoms relaxed, at 0 K", "program": "dft", "known_error": "In our tests of r²SCAN on nine mostly stiff crystals without moments, the gap's dE/d ln V was on average 1.0 eV from the measured one and its dE/dP 7 meV per GPa, though a soft crystal's error per GPa can be many times that."}, "notes": ["The slopes leave out spin–orbit coupling, which can change them.", "The remaining notes are on the crystal's structure and ground state.", "Without spin–orbit coupling, a narrow gap in r²SCAN+rVV10 of a compound of Sb, Te, Hg or Tl can be too wide as well as too narrow.", "With spin–orbit coupling a gap in r²SCAN+rVV10 is usually too narrow, so it needn't be nearer the real one than the gap without."], "structure": {"cell": {"a": 7.324, "b": 4.351, "c": 7.895, "beta": 107.87}, "sites": [["Sr", "1a", 0, 0, 0], ["Y", "1f", 0, 0.5, 0.5], ["Sc", "1g", 0.5, 0, 0.5], ["Te", "2m", 0.2576, 0, 0.729], ["Te", "2n", 0.2764, 0.5, 0.2731]], "relaxed_in": "r²SCAN+rVV10", "starting_structure": "a calculated one, made by putting other elements into a structure from the Materials Project or the Crystallography Open Database and relaxing it with the learned potential PET-OMat"}, "values": {"gap_slope_with_pressure_meV_per_GPa": -67.5, "gap_slope_with_log_volume_eV": 2.4, "least_direct_gap_slope_with_log_volume_eV": 2.4, "hydrostatic_bulk_modulus_GPa": 35.6}, "ground_state": {"method": "r²SCAN+rVV10", "program": "dft", "energy_above_hull_meV_per_atom": 36, "band_gap_eV": 0.62, "band_gap_with_spin_orbit_eV": 0.36, "magnetic_order": "none"}, "notes_on_the_results": {"notes": ["With 2% less and more volume (steps of 0.02 in ln V), and the shape and atoms relaxed, the pressure changes by +0.74 and −0.68 GPa, which is a bulk modulus of 35.6 GPa. Each 1% of volume changes a by 0.24%, b by 0.30% and c by 0.43%, and the angles too.", "The r²SCAN+rVV10 gap changes by −50 meV when squeezed and by +46 meV when stretched, so dE/d ln V is 2.40 eV and dE/dP is −67.5 meV per GPa.", "The gap stays direct, so the least direct gap has nearly the same slope."]}, "run_times": {"this_property": ["r²SCAN+rVV10 relaxation in a fixed cell, 5 runs (7 atoms, 168 k-points): from 20 s (3 steps) to 2.4 min (4 steps) on 4 vCPUs, summing to 4.7 min.", "r²SCAN+rVV10 relaxation in a fixed cell, 2 runs (7 atoms, 168 k-points, 3 steps): 13 to 15 s each on 16 vCPUs (AMD EPYC).", "r²SCAN+rVV10 single point with band energies, 3 runs (7 atoms, bands at 46 k-points): from 18 s (96 k-points) to 20 s (100 k-points) on 4 vCPUs (AMD EPYC), summing to 56 s.", "Together these used 30 vCPU-minutes."]}}